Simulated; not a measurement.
{"formula": "CsNa2AuO2", "space_group": "Pnnm", "property": "Bader charges", "method": {"name": "r²SCAN, with Bader's analysis of the density", "program": "our DFT code", "known_error": "In our tests on over 100 crystals, our DFT code's and VASP's mean charges of an element differed by 0.01 e in the median, and by about 0.3 e at most, in perchlorates, where our DFT code's match a calculation with all the electrons."}, "notes": ["A Bader charge is not an oxidation state: in a salt it's usually smaller, and in an alloy it also counts how the atoms share the space.", "Our own script averages the atoms' charges, and gives any maximum of the density on a bond between two like atoms of a non-metal or metalloid to those atoms.", "The values leave out spin–orbit coupling.", "The remaining notes are on the crystal's structure and ground state.", "In our tests on compounds of Rh, Ir, Pd, Pt or Au with oxygen or a halogen, the gap in r²SCAN was typically 30 to 50% narrower than HSE06's, which may itself be too wide.", "With spin–orbit coupling a gap in r²SCAN is usually too narrow, so it needn't be nearer the real one than the gap without."], "structure": {"cell": {"a": 5.838, "b": 9.883, "c": 4.143}, "sites": [["Cs", "2a", 0, 0, 0], ["Na", "4g", 0.4665, 0.2217, 0], ["Au", "2c", 0, 0.5, 0], ["O", "4g", 0.1937, 0.6686, 0]], "relaxed_in": "r²SCAN", "starting_structure": "a calculated one, made by putting other elements into a structure from the Materials Project or the Crystallography Open Database and relaxing it with the learned potential PET-OMat"}, "values": {"mean_charges_e": {"Cs": 0.77, "Na": 0.86, "Au": 0.07, "O": -1.28}, "mean_basin_volumes_Å3": {"Cs": 33.8, "Na": 9.2, "Au": 30.5, "O": 18.4}}, "ground_state": {"method": "r²SCAN", "program": "our DFT code", "energy_above_hull_meV_per_atom": 0, "magnetic_order": "none"}, "run_times": {"this_property": ["Our DFT code, r²SCAN single point with Bader charges (12 atoms, 168 k-points): 17 s on 4 vCPUs (Intel Xeon)."]}}